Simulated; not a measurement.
{"material": "amorphous Ge₄₀Sb₂₆Se₂₀Te₁₄", "nominal_atomic_percent": {"Ge": 40.0, "Sb": 26.0, "Se": 20.0, "Te": 14.0}, "how_its_cells_were_made": "A learned potential (a NEP) cooled 6 melts of about 100 atoms (starting temperature 1200 K) at 0.7 K/ps, under 0.3 GPa, and another, PET-MAD, annealed them. VASP, in r²SCAN+rVV10 without spin, then relaxed each glass's atoms and volume at 0 K. The melts were cooled under a load, which was chosen to bring six trial glasses near their measured densities. So fast a quench leaves more disorder than a real glass has, and the composition may really crystallise or unmix.", "cells": 6, "density": {"method": "The volume that VASP's r²SCAN+rVV10 gave after the learned potential's quench.", "known_error": "It was about 4% under the measured density in 32 chalcogenide glasses and films.", "g_per_cm3": 5.4}, "thermal_conductivity": {"method": "Calculated by the harmonic theory of Allen and Feldman, in r²SCAN+rVV10 without spin, by our plane-wave PAW DFT code. That relaxed each cell's atoms again at its volume, to 0.003 eV/Å, and found its force constants by perturbation theory, at 300 eV and Γ. They were interpolated to 4×4×4 wavevectors, with the long-ranged forces of the Born charges. Those forces are left out in cells 3, 4 and 5, where the filled and empty levels at that k-point, which may be a defect's, lie within 0.5 eV, and the levels there are smeared by 0.05 eV. A mode's diffusivity sums its couplings to the others by the heat flux, and we gave that sum's delta function a Gaussian's standard deviation of 0.37 to 0.39 meV, which is four spacings of the lower half of the modes. The modes have Bose–Einstein statistics, and the structure is frozen at every temperature. Anharmonicity, the long free paths of sound waves, any electrons' heat and a film's interfaces are left out.", "known_error": "It usually reads low, and it failed its check on changes. For about 35 chalcogenide glasses and films at room temperature, it gave a median of about 0.75 of the measured value, and 0.6 to 1.15 for eight in ten. Most bulk selenides read about 0.7, as did Ge₂Sb₂Te₅, the best-measured film, while one laboratory's films and two Te-rich glasses mostly read high. It followed the changes among bulk Ge–Ga–Se glasses, but among like tellurides it did worse than assuming none. Other temperatures are unchecked, and many such glasses soften or crystallise below 600 K.", "numerical_tests": "In tests on about ten chalcogenide cells, another k-point moved the value at 300 K by up to 4%, and the recommended 500 eV by about 1% at most. Leaving out the Born charges' forces lowered it by 2 to 6%. VASP's force constants, with our own sum, gave 7% more in one cell. Twice the atoms moved GeSe₂'s by −1 ± 3%.", "at_300_k_w_per_m_k": 0.171, "its_standard_error_over_the_cells": 0.001, "by_cell_at_300_k_w_per_m_k": {"1": 0.171, "2": 0.169, "3": 0.176, "4": 0.168, "5": 0.17, "6": 0.169}, "thermal_diffusivity_at_300_k_mm2_per_s": 0.124, "by_temperature_w_per_m_k": {"100 K": 0.156, "150 K": 0.165, "200 K": 0.168, "250 K": 0.17, "300 K": 0.171, "400 K": 0.171, "500 K": 0.172, "600 K": 0.172}}, "minimum_thermal_conductivity": {"method": "Cahill and Pohl's formula, for comparison, with the speeds of sound from Voigt's averages of VASP's r²SCAN+rVV10 elastic constants. For those a learned potential proposed how the ions follow a strain.", "known_error": "It reads high. For about 35 chalcogenides, the value at 300 K was a median 1.3 times the measured one, and 1.1 to 2.1 for eight in ten. Such cells' Young's moduli average about 14% under the measured ones, so the speeds are probably a little low.", "longitudinal_and_transverse_speeds_km_per_s": [2.78, 1.55], "at_300_k_w_per_m_k": 0.34, "at_high_temperature_w_per_m_k": 0.35}, "thermodynamics": {"method": "Our harmonic sums over the same r²SCAN+rVV10 modes of our DFT code, at constant volume.", "known_error": "They weren't checked against measurements. They leave out anharmonicity, expansion, the glass transition and the configurational entropy.", "heat_capacity_j_per_g_k": {"100 K": 0.196, "150 K": 0.228, "200 K": 0.242, "250 K": 0.25, "300 K": 0.254, "400 K": 0.258, "500 K": 0.26, "600 K": 0.262}, "vibrational_entropy_at_300_k_j_per_k_and_mole_of_atoms": 42.7, "zero_point_energy_mev_per_atom": 23.8}, "vibrations": {"method": "Our sums over the same harmonic r²SCAN+rVV10 modes and Allen–Feldman diffusivities of our DFT code, with the cells pooled. A participation ratio is 1 where all atoms share a mode's energy equally.", "known_error": "They weren't checked against measurements. In four cells of various glasses, VASP's wavenumbers agreed within about 5 cm⁻¹ (root mean square). So small a cell describes the lowest band poorly, and overstates a localised mode's participation ratio.", "columns": ["per cent of the modes", "their mean diffusivity in mm²/s", "per cent of the conductivity at 300 K", "their mean participation ratio at Γ", "per cent of the infrared intensity at Γ, by the Born charges of cells 1, 2 and 6"], "by_wavenumber_per_cm": {"0 to 20": [1.6, 0.64, 8.6, 0.27, 1.1], "20 to 40": [7.9, 0.323, 21.5, 0.42, 3.3], "40 to 60": [12.4, 0.24, 24.8, 0.47, 4.8], "60 to 80": [13.6, 0.18, 20.2, 0.48, 7.7], "80 to 100": [10.2, 0.123, 10.4, 0.42, 6.7], "100 to 120": [6.0, 0.071, 3.5, 0.29, 6.0], "120 to 140": [5.9, 0.056, 2.7, 0.23, 7.8], "140 to 160": [7.7, 0.043, 2.6, 0.2, 11.1], "160 to 180": [6.6, 0.033, 1.7, 0.17, 12.7], "180 to 200": [6.7, 0.027, 1.4, 0.14, 8.9], "200 to 220": [7.2, 0.023, 1.3, 0.13, 11.9], "220 to 240": [5.8, 0.017, 0.8, 0.1, 7.5], "240 to 260": [4.4, 0.013, 0.4, 0.09, 5.3], "260 to 280": [2.9, 0.006, 0.1, 0.06, 3.7], "280 to 300": [1.1, 0.003, 0.0, 0.04, 1.7]}}, "dielectric_response": {"method": "Perturbation theory in r²SCAN+rVV10 by our DFT code, on one shifted k-point, with the ions' part from the harmonic modes at Γ. One soft mode can dominate that part in a cell, so these are medians over cells 1, 2 and 6.", "known_error": "These weren't checked against measurements, and defect levels in a quenched cell's gap can inflate them. In 99 chalcogenide cells the electronic constant was a median 6% above that of a method in VASP, and the static one 9%. In cells 1, 2 and 6, the program warned that the k-points may be too few for this response.", "electronic_dielectric_constant": 18.6, "static_dielectric_constant": 28.7, "mean_born_charges_e": {"Ge": 1.4, "Sb": 0.68, "Se": -2.27, "Te": -1.81}}, "run_times": ["r²SCAN+rVV10 relaxation, perturbation theory with a field and Allen–Feldman sums in our DFT code, 3 runs (100 atoms): 946 to 1,304 s each on 16 vCPUs (AMD EPYC).", "r²SCAN+rVV10 relaxation, perturbation theory and Allen–Feldman sums in our DFT code, 3 runs (100 atoms): 991 to 1,037 s each on 16 vCPUs (AMD EPYC)."]}